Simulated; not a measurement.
{"formula": "YIrSi", "space_group": "Pnma", "property": "electric field gradients and quadrupole couplings", "method": {"name": "r²SCAN", "program": "our DFT code", "known_error": "These runs use's own PAW data, which differ from the ground state's."}, "notes": ["The gradients are for atoms at rest. Vzz is the tensor's principal value of largest size. A coupling is the size of eQVzz/h, for the isotope's tabulated quadrupole moment Q (Stone, IAEA, INDC(NDS)-0833, 2021).", "Spin–orbit coupling is left out, which can move the gradients at and beside Ir. In our tests it moved some heavy elements' by next to nothing, and Bi's in Bi₂Se₃ by over half."], "caution": "Some of these results are doubtful; see the notes after them.", "structure": {"cell": {"a": 6.855, "b": 4.223, "c": 7.424}, "sites": [["Y", "4c", 0.0012, 0.25, 0.1876], ["Ir", "4c", 0.1558, 0.25, 0.5665], ["Si", "4c", 0.3001, 0.25, 0.8913]], "relaxed_in": "r²SCAN", "starting_structure": "a calculated one from the Materials Project"}, "values": {"sites": {"Y": {"Vzz_1e21_V_per_m2": -2.91, "asymmetry": 0.66}, "Ir": {"Vzz_1e21_V_per_m2": 13.7, "asymmetry": 0.99, "isotope": "191Ir", "quadrupole_coupling_size_MHz": 270, "highest_NQR_line_MHz": 156}, "Si": {"Vzz_1e21_V_per_m2": 1.95, "asymmetry": 0.13}}}, "ground_state": {"method": "r²SCAN", "program": "our DFT code", "energy_above_hull_meV_per_atom": 0, "magnetic_order": "none"}, "notes_on_the_results": {"notes": ["By Löwdin's projections in our DFT code, Ir's d orbitals hold 8.06 electrons, and dxy + dx²−y² − (dxz + dyz)/2 − dz² is +0.08, with z along the axis of Vzz. These counts move charge from anions to cations, so they compare only between sites with like neighbours, and to about 0.03 electron. A positive imbalance makes Vzz more positive, but uneven p orbitals, which aren't counted, often outweigh it.", "The gradient at Ir is less sure than the known error says.", "At Y and Si, a coarser mesh of k-points may change the gradient by up to a quarter, or by 0.04 × 10²¹ V/m² where it is small.", "Where the asymmetry is near 1, Vzz's sign and axis say little.", "The remaining notes are on the crystal's structure and ground state.", "An estimate puts this formula's other structure higher. It rests on a stored DFT result in ABINIT's r²SCAN, shifted by a fit to the scale of our DFT code's r²SCAN. Only the shift depends on a structure that a learned potential relaxed."]}, "run_times": {"this_property": ["Our DFT code, r²SCAN single point with electric field gradients (12 atoms, 910 k-points): 81 s on 4 vCPUs (Intel Xeon).", "Our DFT code, r²SCAN single point with electric field gradients on a coarser k-mesh as a check (12 atoms, 400 k-points): 33 s on 4 vCPUs (Intel Xeon).", "Our DFT code, r²SCAN single point (12 atoms, 400 k-points): 22 s on 4 vCPUs (AMD EPYC).", "Together these used 9.1 vCPU-minutes."]}}